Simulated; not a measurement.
{"formula": "SrY2O4", "space_group": "Fd-3m", "property": "Seebeck coefficient against doping and temperature", "of": {"carriers": "holes"}, "method": {"name": "Boltzmann equation at a constant relaxation time, on HSE06's bands with spin–orbit coupling, as our own script fitted them to its levels and r²SCAN's", "program": "The DFT code and BoltzTraP2 26.3.1", "known_error": "In our only tests with gaps over 1 eV in r²SCAN, on three oxides and TiCoSb, whose gaps reach 2.2 eV, it fell short of all 14 measured coefficients, typically by a third."}, "notes": ["BoltzTraP2 interpolated the bands from 59 k-points that symmetry leaves distinct, and misses further points near the edges by about 3 meV.", "Each mass is that of one parabolic band with as many holes and the same conductivity or Seebeck coefficient.", "While one sign of carrier conducts, the coefficient depends on how the relaxation time changes with energy, and not on its length. The second set of values has scattering in proportion to the density of states, which in doped crystals missed measurements by more, nearly always falling short, and sometimes had the wrong sign.", "Doping only moves the Fermi level in the static crystal's bands, which is crude at 10²¹ per cm³. Phonon drag and polarons are left out, and whether the crystal can be so doped or so heated isn't calculated.", "The remaining notes are on the crystal's structure and ground state.", "The gap in r²SCAN is typically 20 to 30% too narrow, by our tests."], "caution": "Some of these results are doubtful; see the notes after them.", "structure": {"origin_choice": 2, "cell": {"a": 9.78}, "sites": [["Sr", "8a", 0.125, 0.125, 0.125], ["Y", "16d", 0.5, 0.5, 0.5], ["O", "32e", 0.2669, 0.2669, 0.2669]], "relaxed_in": "r²SCAN", "starting_structure": "a calculated one from the Open Quantum Materials Database"}, "values": {"net_doping_per_cm3": [1e+18, 1e+19, 1e+20, 1e+21], "seebeck_coefficient_microvolt_per_K": {"300 K": [724, 526, 330, 148], "600 K": [795, 597, 399, 202], "900 K": [832, 633, 435, 237]}, "seebeck_coefficient_with_scattering_by_density_of_states_microvolt_per_K": {"300 K": [666, 468, 274, 104], "600 K": [748, 550, 352, 159], "900 K": [791, 592, 394, 197]}, "conductivity_over_relaxation_time_1e18_per_ohm_m_s": {"300 K": [0.017, 0.17, 1.7, 16], "600 K": [0.014, 0.14, 1.3, 13], "900 K": [0.01, 0.1, 1.0, 9.5]}, "fermi_level_below_the_valence_band_top_eV": {"300 K": [-0.15, -0.09, -0.03, 0.05], "600 K": [-0.37, -0.25, -0.13, 0.0], "900 K": [-0.6, -0.42, -0.24, -0.06]}, "conductivity_mass_in_electron_masses": {"300 K": [1.7, 1.7, 1.7, 1.7], "600 K": [2.1, 2.1, 2.1, 2.2], "900 K": [2.8, 2.8, 2.8, 3.0]}, "seebeck_mass_in_electron_masses": {"300 K": [6.0, 6.0, 6.0, 6.0], "600 K": [5.2, 5.2, 5.2, 4.9], "900 K": [4.6, 4.6, 4.6, 4.4]}, "highest_power_factor_over_relaxation_time_1e10_W_per_m_K2_s": {"300 K": 35, "600 K": 52, "900 K": 54}, "doping_at_that_power_factor_per_cm3": {"300 K": 1e+21, "600 K": 1e+21, "900 K": 1e+21}, "seebeck_coefficient_at_that_power_factor_microvolt_per_K": {"300 K": 151, "600 K": 202, "900 K": 237}, "gap_of_these_bands_eV": 5.28}, "ground_state": {"method": "r²SCAN", "program": "dft", "energy_above_hull_meV_per_atom": 26, "magnetic_order": "none"}, "notes_on_the_results": {"notes": ["The bands are r²SCAN's, corrected by a fit to HSE06's own levels at 35 k-points. Near the edges the fit misses a point that is left out of it by about 2 meV, on average.", "The bands have a gap of 5.28 eV, against a gap of 4.34 eV in r²SCAN with spin–orbit coupling.", "Within 0.3 eV of their top, the valence bands have maxima at X (3 valleys, shared by 2 bands), at L (4 valleys, 0.21 eV lower), at L (4 valleys, 0.23 eV lower) and at Γ (one valley, shared by 3 bands, 0.26 eV lower). Valleys with a barrier of under 15 meV between them count as one.", "The highest power factor is sought among the dopings of 10¹⁷ to 10²¹ per cm³ that give the coefficient the carriers' own sign, and leave the Fermi level within 0.5 eV of the gap. At 600 and 900 K it is still rising at one of those limits.", "The remaining notes are on the crystal's structure and ground state.", "The crystal lies 26 meV per atom above another structure of this formula, a measured one (COD 2002282) in space group Pnma."]}, "run_times": {"this_property": ["r²SCAN+SOC single point with band energies, 3 runs (14 atoms, 4×4×4 k-mesh): from 7 s (bands at 7 k-points) to 30 s (bands at 76 k-points) on 16 vCPUs (AMD EPYC), summing to 46 s.", "r²SCAN+SOC single point with band energies (14 atoms, 4×4×4 k-mesh, bands at 3 k-points): 13 s on 4 vCPUs (AMD EPYC).", "Gaussian-process model of a hybrid's correction to the bands, 3 runs: 1 to 2 s each on 4 vCPUs (AMD EPYC), summing to 4 s.", "HSE06+SOC single point with band energies, 2 runs (14 atoms, 16 k-points, light settings): 75 s (bands at 14 k-points) and 1.7 min (bands at 18 k-points) on 16 vCPUs (AMD EPYC).", "BoltzTraP2, band interpolation and Boltzmann transport (14 atoms, 15 bands, 59 irreducible k-points): 6 s on 4 vCPUs (AMD EPYC).", "BoltzTraP2, band interpolation and search for valleys (14 atoms, 15 bands, 59 irreducible k-points): 2 s on 4 vCPUs (AMD EPYC).", "Together these used 61 vCPU-minutes."]}}